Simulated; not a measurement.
{"formula": "TiTa5Nb2", "space_group": "I4/mmm", "property": "optical response and colour of a metal", "method": {"name": "r²SCAN", "program": "dft", "known_error": "In our tests on 21 metals, its reflectance near 633 nm missed the measured one by 4 percentage points in the median, but by 19 to 28 in copper, TiN and AuAl₂, and in an earlier test by 38 in VN."}, "notes": ["The spectrum is that of independent particles, without local fields or spin–orbit coupling. The free electrons' damping isn't calculated, but taken as 0.1 eV. The transitions between bands are smeared by 0.1 eV, and their lifetimes, which would smooth peaks and dips, are left out.", "A reflectance is a flat surface's at normal incidence, and the colour is that of its mirror reflection in daylight. They and ε are means over polarisations. The film is free-standing and has that mean ε, and the sunlight is AM1.5G. The sphere is far smaller than the wavelength, and a value for a range is a mean over photon energy. The dip is the lowest clear local minimum from 390 to 750 nm, and its place is only rough.", "The lowest plasmon is taken as the first energy at which ε₁ rises through zero with an ε₂ under 2, or under 5 if that zero is sharp. The strongest peak of energy loss can lie far higher. Over 8 eV ε₁ often grazes zero, so the plasmon can be many eV wide, and another zero could have counted. Its energy hasn't been tested against measurement."], "values": {"unscreened_plasma_energy_of_free_electrons_eV": 7.34, "least_unscreened_plasma_energy_over_polarisations_eV": 7.28, "polarisation_of_plasmon_and_onset": "none, as they are those of the mean ε", "lowest_plasmon_eV": 13.86, "interband_onset_eV": null, "reflectance_percent": {"450 nm": 45, "550 nm": 39, "633 nm": 54, "650 nm": 60}, "permittivity_at_633_nm": {"ε1": -4.7, "ε2": 8.3}, "dip_in_reflectance": {"wavelength_nm": 550, "reflectance_percent": 39}, "interband_ε2": {"0.5 eV": 73, "0.75 eV": 23, "1 eV": 16, "1.25 eV": 13, "1.5 eV": 10, "2 eV": 7.7, "3 eV": 17, "5 eV": 18}, "plasmonic_quality_−ε1/ε2_at_633_nm": 0.57, "colour_CIELAB": {"L*": 71, "a*": 10, "b*": -3, "C*": 10}, "sunlight_absorbed_by_an_opaque_piece_percent": 32, "daylight_through_a_10_nm_film_percent": 40, "width_of_hyperbolic_range_eV": 0.0, "absorption_of_a_small_sphere_in_water_um2_per_um3": {"400 to 700 nm": 18, "700 to 1350 nm": 3.6}, "mean_interband_ε2_from_800_to_2500_nm": 21}, "structure": {"cell": {"a": 6.595, "c": 6.584}, "sites": [["Ti", "2a", 0, 0, 0], ["Ta", "2b", 0, 0, 0.5], ["Ta", "8f", 0.25, 0.25, 0.25], ["Nb", "4c", 0, 0.5, 0]], "relaxed_in": "r²SCAN", "starting_structure": "a calculated one from the Alexandria database"}, "ground_state": {"method": "r²SCAN", "program": "dft", "energy_above_hull_meV_per_atom": 31, "magnetic_order": "none"}, "notes_on_the_results": {"notes": ["The free electrons' plasma energy is 7.34 eV (7.3 across c and 7.5 along c). The mean ε₁ first rises through zero at 2.14 eV, but with an ε₂ of 9.2 that is too damped to count as a plasmon. The lowest zero that is sharp, or has little loss, is the plasmon at 13.86 eV.", "Up to 8 eV, the mean ε₂ of the transitions between bands has local peaks of 17 at 3.1 eV and 20 at 5.3 eV. It is already over 1 at 0.3 eV, the lowest energy that is looked at, so no onset is given. A clear window, in which it stays under 1 just above the plasmon, is looked for only where the plasmon lies under 5 eV.", "Between 0.5 and 5 eV, a small sphere of it in water absorbs with its most prominent peak at 2.00 eV, where its cross-section for each volume is 26 μm² per μm³ and ε is −3.4 + 8.3i for the polarisation that absorbs most. The sphere's plasmon needs ε₁ near −3.5 and a small ε₂."]}, "run_times": {"this_property": ["r²SCAN single point with independent-particle optics (8 atoms, 8×8×8 k-mesh, 139 bands, k·p interpolation between the k-points): 98 s on 4 vCPUs (AMD EPYC)."]}}